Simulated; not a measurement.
{"formula": "Co6AuP4", "space_group": "P-6m2", "property": "magnetic ground state among collinear orders", "method": {"name": "r²SCAN", "program": "dft", "known_error": "On metals of V to Ni other than oxides and halides in our tests, it told rightly whether a magnet has a net moment or is an antiferromagnet in 82 of 96, made strong magnets' net moments 14% too large on average, and gave moments to 13 of 22 that have no magnetic order. Its competing phases and elements may have used any of our builds. Put on one zero, their energies agreed within 0.13 meV per atom in nine of ten, but about one magnetic run in fifty ended in another state."}, "notes": ["The moments are spins alone, and a site's is that within a sphere whose radius is about 0.4 of its atom's shortest bond.", "A label such as Co1 counts that element's sites, in the structure's order.", "The values with spin–orbit coupling rest on a further run, with no atom moved and the spins started along c. All the others leave it out.", "r²SCAN puts the magnetic metals Cr, Fe and Co too low in energy beside many of their compounds, so one that has been made can seem unstable, most of all where that element is among its competing phases.", "Plain r²SCAN's moments in the antiferromagnetic metals that we tested were about right where the measured ones are large, but 1 to 2 μB too high where those are about 2 μB or less. Plain r²SCAN also gives moments, small or large, to many metals that have no magnetic order."], "caution": "Some of these results are doubtful; see the notes after them.", "values": {"magnetic_order": "antiferromagnetic", "kind_of_order_is_decided_in_this_method": false, "net_moment_μB_per_formula_unit": 0.0, "site_moments_μB": {"Co1": [0.55, -0.55, 0.45, -0.45]}, "with_spin_orbit": {"sizes_of_spin_moments_μB": {"Co": {"from": 0.0, "to": 0.55}}}, "without_it_on_the_same_k_points": {"sizes_of_spin_moments_μB": {"Co": {"from": 0.0, "to": 0.55}}}, "list_of_orders": [{"order": "the ground state's order (spins opposed in all of the Co1–Co1 pairs at 3.29 Å and 2/3 at 4.01 Å)", "energy_meV_per_magnetic_atom": -0.7}, {"order": "parallel spins", "energy_meV_per_magnetic_atom": 0}, {"order": "spins opposed in none of the Co1–Co1 pairs at 3.29 Å and 2/3 at 4.01 Å", "energy_meV_per_magnetic_atom": 3.2}, {"order": "spins opposed in all of the Co1–Co1 pairs at 3.29 Å and none at 4.01 Å", "energy_meV_per_magnetic_atom": 8.7}]}, "structure": {"cell": {"a": 6.582, "c": 3.29}, "sites": [["Co", "3j", 0.5365, 0.4635, 0], ["Co", "3k", 0.1955, 0.8045, 0.5], ["Au", "1a", 0, 0, 0], ["P", "1c", "1/3", "2/3", 0], ["P", "3k", 0.8126, 0.1874, 0.5]], "relaxed_in": "r²SCAN", "starting_structure": "a calculated one from the Open Quantum Materials Database"}, "ground_state": {"method": "r²SCAN", "program": "dft", "energy_above_hull_meV_per_atom": 83}, "notes_on_the_results": {"notes": ["By their coarse meshes of k-points, the list's energies can be several meV off.", "The magnetic order is undecided, since the lowest states are too close to rank with confidence. One of them has a net moment of 1.2 μB per formula unit, and the values are for another. Spins are parallel out to 2.57 Å, and opposed in all of the Co1–Co1 pairs at 3.29 Å and in 2/3 at 4.01 Å. The spins form (101) layers 1.1 to 1.7 Å apart, two up and two down.", "This is the lowest state found from ten collinear starts. The list's distances and energies, per magnetic atom, are from rougher runs with fewer k-points, on the structure relaxed from parallel spins. With the two compared states relaxed and with the full k-points, this state lies 1.9 meV per magnetic atom below parallel spins. The list leaves out the state without moments, which lies at +25. The atoms that count as magnetic here are half of the Co."]}}